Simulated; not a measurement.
{"formula": "Th2IrAs2", "space_group": "P6_3/mmc", "property": "Mössbauer parameters", "of": {"nucleus": "193Ir"}, "method": {"name": "r²SCAN", "program": "dft", "known_error": "These runs use's own PAW data, which differ from the ground state's."}, "notes": ["Spin–orbit coupling is left out, which can move the gradients at and beside Th and Ir. In our tests it moved some heavy elements' by next to nothing, and Bi's in Bi₂Se₃ by over half."], "values": {"sites": {"Ir": {"isomer_shift_mm_per_s": 0.25, "quadrupole_splitting_mm_per_s": 5.1, "Vzz_1e21_V_per_m2": 33.1, "asymmetry": 0, "Vzz_axis": "along c"}}}, "structure": {"cell": {"a": 4.288, "c": 14.918}, "sites": [["Th", "4f", "1/3", "2/3", 0.6204], ["Ir", "2b", 0, 0, 0.25], ["As", "2a", 0, 0, 0], ["As", "2c", "1/3", "2/3", 0.25]], "relaxed_in": "r²SCAN", "starting_structure": "a calculated one from the Alexandria database"}, "ground_state": {"method": "r²SCAN", "program": "dft", "energy_above_hull_meV_per_atom": 0, "magnetic_order": "none"}, "notes_on_the_results": {"notes": ["The parameters are for atoms at rest. Velocities are for the γ ray of 73 keV. The splitting has the sign of eQVzz, for the ground level's tabulated quadrupole moment Q of +751 mb (Stone, IAEA, INDC(NDS)-0833, 2021).", "By Löwdin's projections in the DFT code, Ir's d orbitals hold 8.09 electrons, and dxy + dx²−y² − (dxz + dyz)/2 − dz² is −0.14, with z along the axis of Vzz. These counts move charge from anions to cations, so they compare only between sites with like neighbours, and to about 0.03 electron. A positive imbalance makes Vzz more positive, but uneven p orbitals, which aren't counted, often outweigh it.", "The isomer shift is against Ir metal, from the density at the nucleus by a straight line that is fitted to the measured shifts of 7 sites. So few sites make the known error itself unsure, and five of them are complex ions, which we calculated in salts of our own choice."]}, "run_times": {"this_property": ["r²SCAN single point with electric field gradients (10 atoms, 2,166 k-points): 3.2 min on 4 vCPUs (Intel Xeon).", "r²SCAN single point with electric field gradients on a coarser k-mesh as a check (10 atoms, 1,125 k-points): 58 s on 4 vCPUs (Intel Xeon).", "r²SCAN single point (10 atoms, 576 k-points): 16 s on 4 vCPUs (AMD EPYC).", "Together these used 18 vCPU-minutes."]}}